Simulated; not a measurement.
{"formula": "Na2TlMnF8", "space_group": "C2/m", "property": "magnetic ordering temperature, exchange couplings and magnons", "method": {"name": "r²SCAN+U (U = 1.7 eV on Mn) fit to collinear orders' energies, with a classical Monte Carlo", "program": "The DFT code and UppASD 6.0.2", "known_error": "On oxides and fluorides with a U it was mostly too low, and came within a quarter of the measured ordering temperature for 7 of 9 in our first test but only 1 of 11 in a second, where it gave 0.1 to 2 times the measured one, and it was far too high for a ferromagnetic iodide."}, "notes": ["These values belong to the calculated collinear order, which may well not be the real one, and another order would have others.", "The couplings are from the energies of collinear orders, with the relaxed crystal held. 10 runs were made, in cells of up to 24 atoms. The k-meshes have 30 to 36 points.", "The model leaves out anisotropy, which can hold a collinear order against a small gain.", "The Curie–Weiss temperature is much rougher than an ordering temperature, and can have the wrong sign where couplings compete.", "A coupling's neighbours are the number of such pairs that an atom of its first site has, on average.", "With the same couplings, quantum spins S would have mean-field and Curie–Weiss temperatures (S + 1)/S times as large as these classical ones.", "With a U the couplings and magnons may still be too strong. Classical spins order too low, which can hide that in the temperature.", "The values leave out spin–orbit coupling.", "The remaining notes are on the crystal's structure and ground state.", "In our tests on five chlorides and bromides, the gap in r²SCAN with a U was up to 1.5 eV too narrow. We have tested no fluoride, whose gap may be several eV too narrow.", "r²SCAN+U can choose the wrong magnetic order, or give one to a crystal that really has none."], "caution": "Some of these results are doubtful; see the notes after them.", "values": {"curie_temperature_K": null, "mean_field_temperature_K": null, "curie_weiss_temperature_K": -0.64, "model_keeps_the_order": false, "magnon_bandwidth_meV": null, "mean_spins_with_what_they_induce_μB": {"Mn": 4.0}, "chief_couplings": [{"pair": "Mn–Mn", "distance_Å": 4.97, "neighbours": 4, "J_meV": 0.01}, {"pair": "Mn–Mn", "distance_Å": 6.76, "neighbours": 2, "J_meV": -0.08}, {"pair": "Mn–Mn", "distance_Å": 6.89, "neighbours": 2, "J_meV": -0.01}, {"pair": "Mn–Mn", "distance_Å": 8.32, "neighbours": 4, "J_meV": 0.0}]}, "structure": {"cell": {"a": 7.158, "b": 6.891, "c": 6.762, "beta": 91.44}, "sites": [["Na", "4i", 0.498, 0, 0.7373], ["Tl", "2a", 0, 0, 0], ["Mn", "2c", 0, 0, 0.5], ["F", "4g", 0, 0.3003, 0], ["F", "4h", 0, 0.2638, 0.5], ["F", "4i", 0.1796, 0, 0.7226], ["F", "4i", 0.1873, 0, 0.2652]], "relaxed_in": "r²SCAN+U (U = 1.7 eV on Mn)", "starting_structure": "a calculated one from the Alexandria database"}, "ground_state": {"method": "r²SCAN+U", "program": "dft", "energy_above_hull_meV_per_atom": 29, "magnetic_order": "ferromagnetic", "kind_of_order_is_decided_in_this_method": false}, "notes_on_the_results": {"notes": ["They are fitted to E = −Σ J e·e over pairs of unit vectors, so a positive J favours parallel spins. There are 4 couplings, out to 8.3 Å, which take in those of longer bonds. The fit has no separate term for one bond within that reach, at 7.16 Å, so its coupling is either missing or taken in by others. The fit misses the energies by 0.00 meV per spin, where those energies span 0.18 meV per spin. One of the orders lies 0.17 meV per spin below the calculated order.", "All of one atom's couplings add up to: Mn −0.17 meV.", "Cooled in UppASD, the model ends in a spiral with a period of about 11 Å, 0.17 meV per spin below this order. In that state the Mn–Mn pairs at 6.76 Å that are parallel in this order have a mean cosine of −1.00, and the Mn–Mn pairs at 6.89 Å that are parallel in this order have a mean cosine of −0.81.", "In a classical Monte Carlo (UppASD) the cooled state orders at 0.30 K, against 0.71 K in mean field. Since that state isn't the collinear order that was calculated, neither of its temperatures is given as a value.", "The remaining notes are on the crystal's structure and ground state.", "The magnetic order is undecided, since the lowest states are too close to rank with confidence.", "The gap depends on the order: in r²SCAN+U and on the same k-points, another state, with opposed spins and no net moment, has a gap that is 0.12 eV wider."]}, "run_times": {"this_property": ["r²SCAN+U single point, 6 runs (24 atoms, spin-polarised): from 6 s to 17 s (both of those: 36 k-points) on 16 vCPUs, summing to 72 s.", "r²SCAN+U single point, 4 runs (24 atoms, 32 k-points, spin-polarised): 27 to 45 s each on 4 vCPUs (Intel Xeon), summing to 2.2 min.", "UppASD, classical Heisenberg Monte Carlo temperature scan with the model's ground state (1 spin and 6 couplings per cell, supercells of some thousands of spins): 27 s on 16 vCPUs (AMD EPYC).", "Together these used 35 vCPU-minutes."]}}